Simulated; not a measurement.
{"formula": "K2UW2O10", "space_group": "Pnma", "property": "Bader charges", "method": {"name": "r²SCAN, with Bader's analysis of the density", "program": "our DFT code", "known_error": "In our tests on over 100 crystals, our DFT code's and VASP's mean charges of an element differed by 0.01 e in the median, and by about 0.3 e at most, in perchlorates, where our DFT code's match a calculation with all the electrons."}, "notes": ["Sites are numbered by element in the order of the structure's list, and are given only where an element's atoms differ by 0.05 e or more.", "A Bader charge is not an oxidation state: in a salt it's usually smaller, and in an alloy it also counts how the atoms share the space.", "Our own script averages the atoms' charges, and gives any maximum of the density on a bond between two like atoms of a non-metal or metalloid to those atoms.", "The values leave out spin–orbit coupling.", "The remaining notes are on the crystal's structure and ground state.", "Where empty 5f levels set the gap, that in r²SCAN can be far narrower than a hybrid functional's, and we haven't tested it against measurement.", "With spin–orbit coupling a gap in r²SCAN is usually too narrow, so it needn't be nearer the real one than the gap without."], "caution": "The crystal's structure or ground state is in some doubt; see the notes after the results.", "structure": {"cell": {"a": 14.103, "b": 7.577, "c": 8.622}, "sites": [["K", "4c", 0.1949, 0.25, 0.1519], ["K", "4c", 0.2821, 0.25, 0.6706], ["U", "4c", 0.4957, 0.25, 0.0261], ["W", "8d", 0.0734, 0.502, 0.855], ["O", "4c", 0.0809, 0.25, 0.8676], ["O", "4c", 0.1223, 0.25, 0.4423], ["O", "4c", 0.3693, 0.25, 0.9894], ["O", "4c", 0.4635, 0.25, 0.3124], ["O", "8d", 0.0161, 0.0281, 0.651], ["O", "8d", 0.0769, 0.534, 0.0655], ["O", "8d", 0.1926, 0.5307, 0.8099]], "relaxed_in": "r²SCAN", "starting_structure": "a measured one from the Crystallography Open Database"}, "values": {"mean_charges_e": {"K": 0.89, "U": 3.06, "W": 3.1, "O": -1.11}, "charges_of_unlike_sites_e": {"O1": -1.18, "O2": -0.97, "O3": -0.97, "O4": -1.22, "O5": -1.2, "O6": -1.15, "O7": -1.01}, "mean_basin_volumes_Å3": {"K": 20.0, "U": 14.3, "W": 9.0, "O": 15.6}}, "ground_state": {"method": "r²SCAN", "program": "our DFT code", "energy_above_hull_meV_per_atom": 0, "magnetic_order": "none"}, "notes_on_the_results": {"notes": ["The remaining notes are on the crystal's structure and ground state.", "The ground state's band edges weren't searched for again with spin–orbit coupling, so its gap with that may be too wide."]}, "run_times": {"this_property": ["Our DFT code, r²SCAN single point with Bader charges (60 atoms, 48 k-points): 84 s on 16 vCPUs (Intel Xeon)."]}}